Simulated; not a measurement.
{"material": "monolayer MoTe₂ on Pb(110)", "family": "contacts to monolayer semiconductors", "design": {"channel": "MoTe2", "contact": "Pb", "face": "(110)"}, "system": "monolayer MoTe₂ on Pb(110)", "channel": "MoTe₂", "contact": "Pb", "contact_structure": "fcc", "contact_face": "(110)", "method": "One unstrained sheet on a slab of the contact, relaxed in r²SCAN+rVV10 by our DFT code, with 0.1 eV of Gaussian smearing, from a structure that the learned potential PET-MAD had chosen and relaxed. The free sheet's HSE06 band edges, with spin–orbit shifts from r²SCAN in VASP, are placed by the electrostatic potential at the sheet's innermost atoms. The values are the cells' weighted mean.", "check_against_measurements": {"summary": "Against published spectra of 18 monolayers on clean conductors (such as those of Bruix et al.), hole barriers were 0.20 eV off (root mean square, and 0.64 at worst), and the change from one channel to another 0.13 eV off, while three monolayer transistors' electron barriers (Xing et al. and Liu et al.) were 0.16 to 0.63 eV under the calculated ones. The change from one contact to another is much less sure: in those spectra it was 0.23 eV off, no better than predicting no change (0.20), and in devices, mostly of thicker flakes that were calculated as one sheet, it was 0.34 eV off against 0.42, a gain that rests on one laboratory's series, with only 5 of 14 large calculated changes measured at half their size or more. One more measured contact gave no result, as its relaxation didn't settle. A later comparison, with one spectrum each of MoSSe, WSSe, PtTe₂, phosphorene, arsenene and PbI₂ (such as that of Sakano et al.), was worse: their hole barriers were 0.38 eV off (0.73 for phosphorene), and a change of channel 0.41 eV, against 0.73 for predicting none. Beyond those, only the dichalcogenides of Mo and W, PtSe₂, InSe and GaSe were compared. The other properties, the metallic compounds and most of the other contacts weren't.", "properties": {"electron barrier": {"bar": "missed, with an error of 0.23 eV in a change of contact in spectra, against 0.20 for predicting no change, though it met the bar in devices and, over all the spectra, for a change of channel", "least_change_taken_as_resolved": "0.45 eV"}, "hole barrier": {"bar": "missed, with an error of 0.23 eV in a change of contact in spectra, against 0.20 for predicting no change, though it met the bar in devices and, over all the spectra, for a change of channel", "least_change_taken_as_resolved": "0.45 eV"}}, "failed": {"a barrier's change between two contacts, against spectra": "an error in a change of 0.23 eV, against a bar of 0.40 and 0.20 for predicting no change, though it beat that against devices"}}, "limits": "This is an ideal, clean and static contact to an undoped sheet, unlike a metal that is evaporated straight onto one. The free sheet's edges are moved rigidly, which leaves out the contact's screening of the gap and the mixing of their states. Barriers read from transistors can be far lower. Only pure Fe, Co and Ni have spin, and no charge density wave is looked for, though a contact's free top layer can relax into one. The sheet can shift one thin slab's work function by up to about 0.3 eV.", "definitions": "The electron barrier is the sheet's conduction edge less the Fermi level, and the hole barrier the Fermi level less its valence edge. The spacing is between the two facing planes of atoms. The work of separation parts the two without letting either relax.", "free_sheet": {"structure": "2H", "lattice_A": [3.539, 3.539], "ionisation_energy_eV": 5.079, "electron_affinity_eV": 3.703}, "values": {"electron_barrier_eV": 0.409, "hole_barrier_eV": 0.967, "work_function_of_slab_underside_eV": 3.772, "vacuum_level_change_on_adding_sheet_eV": 0.335, "rigid_work_of_separation_J_per_m2": 0.447, "spacing_between_outer_planes_A": 3.203}, "cells": [{"contact_thickness": "5 planes", "contact_strains": [0.0102, -0.0102], "area_A2": 86.76, "weight": 0.5, "values": {"electron_barrier_eV": 0.39, "hole_barrier_eV": 0.986, "work_function_of_slab_underside_eV": 3.765, "vacuum_level_change_on_adding_sheet_eV": 0.324, "rigid_work_of_separation_J_per_m2": 0.431, "spacing_between_outer_planes_A": 3.213}, "largest_force_eV_per_A": 0.038, "structure_from_learned_potential": {"cell_A": [[3.539, 0.0, 0.0], [-0.0, 24.517, 0.0], [0.0, 0.0, 27.396]], "symbols": ["Mo", "Te", "Te", "Mo", "Te", "Te", "Mo", "Te", "Te", "Mo", "Te", "Te", "Mo", "Te", "Te", "Mo", "Te", "Te", "Mo", "Te", "Te", "Mo", "Te", "Te", "Pb", "Pb", "Pb", "Pb", "Pb", "Pb", "Pb", "Pb", "Pb", "Pb", "Pb", "Pb", "Pb", "Pb", "Pb", "Pb", "Pb", "Pb", "Pb", "Pb", "Pb", "Pb", "Pb", "Pb", "Pb"], "positions_A": [[2.548, 15.961, 18.609], [2.544, 18.004, 20.383], [2.543, 17.984, 16.77], [4.312, 19.013, 18.578], [4.31, 21.054, 20.376], [4.309, 21.058, 16.774], [2.539, 22.072, 18.584], [2.533, 24.12, 20.377], [2.528, 24.118, 16.804], [4.3, 25.154, 18.586], [4.302, 27.188, 20.368], [4.303, 27.185, 16.749], [2.531, 28.201, 18.568], [2.53, 30.238, 20.382], [2.53, 30.258, 16.796], [4.299, 31.27, 18.599], [4.306, 33.314, 20.386], [4.313, 33.311, 16.802], [2.538, 34.345, 18.591], [2.54, 36.375, 20.387], [2.542, 36.381, 16.767], [4.31, 37.387, 18.591], [4.317, 39.438, 20.396], [4.322, 39.447, 16.833], [-0.024, 19.621, 13.666], [0.003, 14.706, 13.627], [0.032, 9.819, 13.652], [-0.012, 4.885, 13.657], [-0.026, -0.003, 13.63], [1.769, 22.066, 12.05], [1.769, 17.162, 12.05], [1.769, 12.259, 12.05], [1.769, 7.355, 12.05], [1.769, 2.452, 12.05], [3.539, 0.0, 10.292], [3.539, 19.614, 10.292], [3.539, 14.71, 10.292], [3.539, 9.807, 10.292], [3.539, 4.904, 10.292], [1.769, 2.452, 8.504], [1.769, 22.066, 8.504], [1.769, 17.162, 8.504], [1.769, 12.259, 8.504], [1.769, 7.355, 8.504], [0.0, 4.904, 7.0], [0.0, 0.0, 7.0], [0.0, 19.614, 7.0], [0.0, 14.71, 7.0], [0.0, 9.807, 7.0]]}, "structure_after_dft": {"cell_A": [[3.539, 0.0, 0.0], [-0.0, 24.517, 0.0], [0.0, 0.0, 27.396]], "symbols": ["Mo", "Te", "Te", "Mo", "Te", "Te", "Mo", "Te", "Te", "Mo", "Te", "Te", "Mo", "Te", "Te", "Mo", "Te", "Te", "Mo", "Te", "Te", "Mo", "Te", "Te", "Pb", "Pb", "Pb", "Pb", "Pb", "Pb", "Pb", "Pb", "Pb", "Pb", "Pb", "Pb", "Pb", "Pb", "Pb", "Pb", "Pb", "Pb", "Pb", "Pb", "Pb", "Pb", "Pb", "Pb", "Pb"], "positions_A": [[2.559, 15.958, 18.627], [2.55, 18.004, 20.404], [2.549, 17.986, 16.798], [4.318, 19.013, 18.598], [4.313, 21.051, 20.402], [4.313, 21.058, 16.805], [2.542, 22.072, 18.612], [2.526, 24.123, 20.4], [2.522, 24.119, 16.83], [4.292, 25.152, 18.608], [4.292, 27.19, 20.394], [4.292, 27.183, 16.779], [2.523, 28.2, 18.592], [2.52, 30.237, 20.403], [2.518, 30.254, 16.82], [4.29, 31.268, 18.619], [4.305, 33.317, 20.402], [4.308, 33.31, 16.823], [2.539, 34.343, 18.606], [2.544, 36.374, 20.408], [2.545, 36.38, 16.793], [4.315, 37.387, 18.613], [4.326, 39.438, 20.412], [4.331, 39.445, 16.852], [-0.05, 19.615, 13.612], [-0.002, 14.708, 13.587], [0.024, 9.815, 13.602], [0.057, 4.894, 13.612], [-0.017, -0.002, 13.582], [1.769, 22.066, 12.077], [1.769, 17.162, 12.077], [1.769, 12.259, 12.077], [1.769, 7.355, 12.077], [1.769, 2.452, 12.077], [3.539, 0.0, 10.255], [3.539, 19.614, 10.255], [3.539, 14.71, 10.255], [3.539, 9.807, 10.255], [3.539, 4.904, 10.255], [1.769, 2.452, 8.476], [1.769, 22.066, 8.476], [1.769, 17.162, 8.476], [1.769, 12.259, 8.476], [1.769, 7.355, 8.476], [0.0, 4.904, 7.003], [0.0, 0.0, 7.003], [0.0, 19.614, 7.003], [0.0, 14.71, 7.003], [0.0, 9.807, 7.003]]}}, {"contact_thickness": "6 planes", "contact_strains": [0.0102, -0.0102], "area_A2": 86.76, "weight": 0.5, "values": {"electron_barrier_eV": 0.427, "hole_barrier_eV": 0.949, "work_function_of_slab_underside_eV": 3.779, "vacuum_level_change_on_adding_sheet_eV": 0.345, "rigid_work_of_separation_J_per_m2": 0.462, "spacing_between_outer_planes_A": 3.192}, "largest_force_eV_per_A": 0.017, "structure_from_learned_potential": {"cell_A": [[3.539, 0.0, 0.0], [-0.0, 24.517, 0.0], [0.0, 0.0, 29.309]], "symbols": ["Mo", "Te", "Te", "Mo", "Te", "Te", "Mo", "Te", "Te", "Mo", "Te", "Te", "Mo", "Te", "Te", "Mo", "Te", "Te", "Mo", "Te", "Te", "Mo", "Te", "Te", "Pb", "Pb", "Pb", "Pb", "Pb", "Pb", "Pb", "Pb", "Pb", "Pb", "Pb", "Pb", "Pb", "Pb", "Pb", "Pb", "Pb", "Pb", "Pb", "Pb", "Pb", "Pb", "Pb", "Pb", "Pb", "Pb", "Pb", "Pb", "Pb", "Pb"], "positions_A": [[2.59, 4.307, 20.503], [2.591, 6.343, 22.304], [2.592, 6.352, 18.701], [4.361, 7.364, 20.513], [4.369, 9.412, 22.307], [4.376, 9.412, 18.734], [2.601, 10.445, 20.515], [2.597, 12.482, 22.3], [2.597, 12.478, 18.685], [4.366, 13.495, 20.503], [4.37, 15.537, 22.309], [4.373, 15.55, 18.726], [2.6, 16.567, 20.522], [2.594, 18.613, 22.305], [2.59, 18.603, 18.715], [4.36, 19.636, 20.508], [4.363, 21.671, 22.299], [4.362, 21.673, 18.687], [2.592, 22.687, 20.503], [2.587, 24.731, 22.308], [2.582, 24.741, 18.732], [4.353, 25.764, 20.52], [4.36, 27.807, 22.301], [4.361, 27.797, 18.697], [-0.002, 19.613, 15.528], [-0.001, 14.682, 15.52], [0.002, 9.792, 15.491], [0.021, 4.888, 15.543], [0.021, -0.026, 15.497], [1.769, 22.066, 14.019], [1.769, 17.162, 14.019], [1.769, 12.259, 14.019], [1.769, 7.355, 14.019], [1.769, 2.452, 14.019], [3.539, 0.0, 12.022], [3.539, 19.614, 12.022], [3.539, 14.71, 12.022], [3.539, 9.807, 12.022], [3.539, 4.904, 12.022], [1.769, 2.452, 10.434], [1.769, 22.066, 10.434], [1.769, 17.162, 10.434], [1.769, 12.259, 10.434], [1.769, 7.355, 10.434], [0.0, 4.904, 8.449], [0.0, 0.0, 8.449], [0.0, 19.614, 8.449], [0.0, 14.71, 8.449], [0.0, 9.807, 8.449], [1.769, 7.355, 7.0], [1.769, 2.452, 7.0], [1.769, 22.066, 7.0], [1.769, 17.162, 7.0], [1.769, 12.259, 7.0]]}, "structure_after_dft": {"cell_A": [[3.539, 0.0, 0.0], [-0.0, 24.517, 0.0], [0.0, 0.0, 29.309]], "symbols": ["Mo", "Te", "Te", "Mo", "Te", "Te", "Mo", "Te", "Te", "Mo", "Te", "Te", "Mo", "Te", "Te", "Mo", "Te", "Te", "Mo", "Te", "Te", "Mo", "Te", "Te", "Pb", "Pb", "Pb", "Pb", "Pb", "Pb", "Pb", "Pb", "Pb", "Pb", "Pb", "Pb", "Pb", "Pb", "Pb", "Pb", "Pb", "Pb", "Pb", "Pb", "Pb", "Pb", "Pb", "Pb", "Pb", "Pb", "Pb", "Pb", "Pb", "Pb"], "positions_A": [[2.584, 4.307, 20.422], [2.588, 6.34, 22.232], [2.588, 6.353, 18.631], [4.359, 7.362, 20.444], [4.377, 9.411, 22.241], [4.381, 9.418, 18.677], [2.612, 10.448, 20.453], [2.61, 12.485, 22.241], [2.61, 12.478, 18.627], [4.38, 13.494, 20.438], [4.383, 15.538, 22.245], [4.385, 15.545, 18.665], [2.614, 16.564, 20.458], [2.597, 18.619, 22.235], [2.594, 18.603, 18.653], [4.362, 19.638, 20.435], [4.357, 21.676, 22.228], [4.356, 21.67, 18.616], [2.586, 22.685, 20.43], [2.573, 24.733, 22.232], [2.569, 24.739, 18.665], [4.34, 25.765, 20.446], [4.351, 27.811, 22.225], [4.351, 27.799, 18.624], [-0.013, 19.622, 15.457], [-0.022, 14.712, 15.457], [0.006, 9.807, 15.439], [0.029, 4.908, 15.47], [0.027, -0.006, 15.442], [1.769, 22.066, 14.049], [1.769, 17.162, 14.049], [1.769, 12.259, 14.049], [1.769, 7.355, 14.049], [1.769, 2.452, 14.049], [3.539, 0.0, 11.996], [3.539, 19.614, 11.996], [3.539, 14.71, 11.996], [3.539, 9.807, 11.996], [3.539, 4.904, 11.996], [1.769, 2.452, 10.541], [1.769, 22.066, 10.541], [1.769, 17.162, 10.541], [1.769, 12.259, 10.541], [1.769, 7.355, 10.541], [0.0, 4.904, 8.56], [0.0, 0.0, 8.56], [0.0, 19.614, 8.56], [0.0, 14.71, 8.56], [0.0, 9.807, 8.56], [1.769, 7.355, 7.178], [1.769, 2.452, 7.178], [1.769, 22.066, 7.178], [1.769, 17.162, 7.178], [1.769, 12.259, 7.178]]}}], "run_times": ["starting structure from the learned potential PET-MAD, 2 runs (49 to 54 atoms): 31 to 38 s each on 16 vCPUs (AMD EPYC).", "r²SCAN+rVV10 relaxation in our DFT code, 2 runs (49 to 54 atoms): 490 to 1,378 s each on 16 vCPUs (AMD EPYC, Intel Xeon).", "r²SCAN+rVV10 single point in our DFT code, 2 runs (49 to 54 atoms): 163 to 416 s each on 16 vCPUs (AMD EPYC, Intel Xeon).", "r²SCAN+rVV10 single points on the whole and its two parts in our DFT code, 2 runs (49 to 54 atoms): 213 to 353 s each on 16 vCPUs (AMD EPYC, Intel Xeon)."]}